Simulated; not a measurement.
{"formula": "MgPd3Al6", "space_group": "P2_1/m", "property": "plasma frequency and Fermi velocity", "method": {"name": "r²SCAN", "program": "The DFT code and BoltzTraP2 26.3.1", "known_error": "In our tests on 28 metals, its plasma frequencies missed the measured ones by 13% in the median and were mostly too high, most of all in the magnets Fe and FeSn, at 1.7 and 2.6 times the measured."}, "notes": ["BoltzTraP2 interpolated the bands from 3432 irreducible k-points. The sums over the Fermi surface are at 300 K, without spin–orbit coupling. The plasma frequency is Drude's, unscreened. All electrons are taken to have one mean free path λ, which isn't calculated. Correlations that make electrons heavier are left out."], "values": {"plasma_frequency_eV": 4.29, "rms_fermi_velocity_1e5_m_per_s": 6.52, "resistivity_times_mean_free_path_1e-16_ohm_m2": 18.8, "lowest_plasma_frequency_eV": 2.9, "highest_plasma_frequency_eV": 5.5, "resistivity_times_mean_free_path_along_best_axis_1e-16_ohm_m2": 12.5, "resistivity_times_mean_free_path_along_worst_axis_1e-16_ohm_m2": 35.7}, "structure": {"cell": {"a": 7.89, "b": 4.082, "c": 10.378, "beta": 98.86}, "sites": [["Mg", "2e", 0.0188, 0.25, 0.2752], ["Pd", "2e", 0.1266, 0.25, 0.5612], ["Pd", "2e", 0.3674, 0.25, 0.3269], ["Pd", "2e", 0.7506, 0.25, 0.0522], ["Al", "2e", 0.0662, 0.25, 0.9328], ["Al", "2e", 0.4201, 0.25, 0.0644], ["Al", "2e", 0.4459, 0.25, 0.5797], ["Al", "2e", 0.6767, 0.25, 0.2815], ["Al", "2e", 0.7353, 0.25, 0.81], ["Al", "2e", 0.7932, 0.25, 0.5584]], "relaxed_in": "r²SCAN", "starting_structure": "a calculated one from the Alexandria database"}, "ground_state": {"method": "r²SCAN", "program": "dft", "energy_above_hull_meV_per_atom": 79, "magnetic_order": "none"}, "notes_on_the_results": {"notes": ["The plasma frequency is 5.50 eV along b, 4.09 at 6° from [10−1] and 2.90 at 22° from [101], with a root mean square of 4.29. On their own k-mesh, these sums have 0.27 states per eV and atom at the Fermi level.", "The resistivity times λ is 12.5 × 10⁻¹⁶ Ω m² along b, 19.2 at 5° from [10−1] and 35.7 at 21° from [101], with a harmonic mean of 18.8."]}, "run_times": {"this_property": ["r²SCAN single point with band energies, 13 runs (20 atoms, 140 k-points): from 18 s (bands at 320 k-points) to 63 s (bands at 651 k-points) on 16 vCPUs, summing to 7.6 min.", "BoltzTraP2, band interpolation and Boltzmann transport, 4 runs (20 atoms, 9 bands): from 4 s (72 irreducible k-points) to 17 s (1,301 irreducible k-points) on 4 vCPUs (Intel Xeon), summing to 33 s.", "BoltzTraP2, band interpolation and Boltzmann transport (20 atoms, 9 bands, 3,432 irreducible k-points): 57 s on 32 vCPUs (AMD EPYC).", "Together these used 2.6 vCPU-hours."]}}